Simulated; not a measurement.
{"material": "β-Ga₂O₃/β-Al₀.₇₅Ga₁.₂₅O₃ on β-AlGaO₃(010)", "family": "junctions of β-Ga₂O₃'s alloys", "design": {"substrate": "beta-AlGaO3", "face": "010", "first": "beta-Ga2O3", "second": "beta-Al0.75Ga1.25O3"}, "junction": "β-Ga₂O₃/β-Al₀.₇₅Ga₁.₂₅O₃ on β-AlGaO₃(010)", "structure": "β-gallia", "substrate": "β-AlGaO₃", "face": "(010)", "method": {"program": "dft", "version": "0.2.0 for most permittivities and relaxations of superlattices", "settings": "PAW at 520 eV. Each layer is relaxed in r²SCAN as a strained bulk crystal. Its band edges are those of a dielectric-dependent hybrid, which is PBE0 with its share of exact exchange set once to the inverse of the layer's electronic permittivity in r²SCAN. r²SCAN adds the shifts from a finer k-mesh and from spin–orbit coupling. The potentials at the atoms of an r²SCAN superlattice line up the two layers, whose middles are held while the interfaces relax, and the barriers are the mean of its two interfaces'."}, "check_against_measurements": {"summary": "The barrier for electrons was compared with 10 measured junctions of β-(Al,Ga)₂O₃ on β-Ga₂O₃ (Bhuiyan et al., 2020, 2021 and 2023; Wakabayashi et al., 2018), each a valence offset from photoemission plus measured gaps, with up to 52% Al, which was rounded to eighths. Its mean error was 0.07 eV in a value and 0.12 eV in a change between two junctions, but nine of the ten come from one laboratory and are uncertain by 0.15 to 0.2 eV, and four are on (100), which isn't offered here since its calculated value depends by up to 0.2 eV on where the alloy's cell is cut. The barrier for holes, on which the type of alignment rests, failed its check, and the face's effect, alloys with In or more Al, other substrates and the gaps are unchecked.", "properties": {"barrier for electrons": {"bar": "met", "least_change_taken_as_resolved": "0.2 eV"}}, "failed": {"barrier for holes": "an error in a change of 0.133 eV, against a bar of 0.06 and 0.125 for predicting no change"}}, "warnings": "An alloy is one small ordered cell, the interfaces are undoped, and the atoms don't vibrate. Whether a layer could be grown, or would relax its strain, separate or take another structure, is untested.", "definitions": "The barrier for electrons is the second layer's conduction edge less the first's, and that for holes is the first's valence edge less the second's. Of the four methods, the last is the result, and the only one that the check against measurements speaks of. The substrate only sets the lattice in the plane. Strain is positive under tension, against a lattice that in an alloy is interpolated linearly between calculated ones.", "barriers_from_the_first_layer_into_the_second_eV": {"r²SCAN": {"electrons": 0.754, "holes": -0.195}, "HSE06": {"electrons": 0.722, "holes": -0.177}, "dielectric-dependent hybrid": {"electrons": 0.82, "holes": -0.01}, "that hybrid with spin–orbit coupling": {"electrons": 0.82, "holes": -0.01}}, "calculated_alignment": "between straddling and staggered, as one barrier is under 0.1 eV", "layers": [{"material": "β-Ga₂O₃", "is_an_ordered_model_of_an_alloy": false, "strains_along_the_cell_vectors_in_the_plane_percent": [-1.64, -1.82], "principal_strains_in_the_plane_percent": [-1.89, -1.61], "strain_along_the_growth_percent": 1.13, "mean_bonds_A": {"Ga–O": 1.986, "Ga–O in tetrahedra": 1.833}, "electronic_permittivity_r2scan": 3.74, "share_of_exact_exchange": 0.267, "orbitals_of_the_edges_r2scan": {"valence": {"O 2p": 0.985, "Ga 3d": 0.013}, "conduction": {"O 2s": 0.325, "O 2p": 0.012, "Ga 4s": 0.657, "Ga 4p": 0.005}}, "gap_eV": {"r²SCAN": 3.189, "HSE06": 4.34, "dielectric-dependent hybrid": 5.233, "that hybrid with spin–orbit coupling": 5.234}, "structure_before_relaxing_A": {"symbols": ["O", "O", "O", "O", "O", "O", "O", "O", "O", "O", "O", "O", "Ga", "Ga", "Ga", "Ga", "Ga", "Ga", "Ga", "Ga"], "cell": [[5.714, 0.0, 0.0], [-2.896094, 11.677226, 0.0], [0.0, 0.0, 3.071416]], "positions": [[0.150684, 1.926742, 0.0], [2.715958, 2.02016, 0.0], [0.032035, 5.791904, 0.0], [2.78587, 5.885322, 0.0], [0.101948, 9.657066, 0.0], [2.667221, 9.750483, 0.0], [4.233918, 0.046709, 1.535708], [1.549995, 3.818453, 1.535708], [4.115268, 3.911871, 1.535708], [-1.297363, 7.765355, 1.535708], [1.267911, 7.858773, 1.535708], [-1.416012, 11.630517, 1.535708], [2.935132, 3.970257, 0.0], [-0.117226, 7.706969, 0.0], [1.330821, 1.868356, 1.535708], [1.487085, 9.80887, 1.535708], [4.281982, 1.05095, 0.0], [-1.464076, 10.626275, 0.0], [-0.016029, 4.787663, 1.535708], [2.833934, 6.889563, 1.535708]]}, "structure_after_relaxing_A": {"symbols": ["O", "O", "O", "O", "O", "O", "O", "O", "O", "O", "O", "O", "Ga", "Ga", "Ga", "Ga", "Ga", "Ga", "Ga", "Ga"], "cell": [[5.714, 0.0, 0.0], [-2.896094, 11.677226, 0.0], [0.0, 0.0, 3.073483]], "positions": [[0.141374, 1.946877, -0.0], [2.70448, 2.01182, -0.0], [0.015856, 5.795228, -0.0], [2.802049, 5.881997, -0.0], [0.113426, 9.665405, -0.0], [2.676532, 9.730349, -0.0], [4.250096, 0.043385, 1.536741], [1.561473, 3.826792, 1.536741], [4.124579, 3.891736, 1.536741], [-1.306673, 7.78549, 1.536741], [1.256432, 7.850433, 1.536741], [-1.432191, 11.633841, 1.536741], [2.944127, 3.973445, -0.0], [-0.126221, 7.703781, -0.0], [1.321826, 1.865168, 1.536741], [1.49608, 9.812058, 1.536741], [4.277087, 1.045911, -0.0], [-1.459182, 10.631315, 0.0], [-0.011134, 4.792702, 1.536741], [2.82904, 6.884524, 1.536741]]}}, {"material": "β-Al₀.₇₅Ga₁.₂₅O₃", "is_an_ordered_model_of_an_alloy": true, "strains_along_the_cell_vectors_in_the_plane_percent": [-0.42, -0.46], "principal_strains_in_the_plane_percent": [-0.48, -0.41], "strain_along_the_growth_percent": -0.34, "mean_bonds_A": {"Al–O": 1.929, "Ga–O": 1.981, "Ga–O in tetrahedra": 1.838}, "electronic_permittivity_r2scan": 3.44, "share_of_exact_exchange": 0.291, "orbitals_of_the_edges_r2scan": {"valence": {"O 2p": 0.985, "Ga 3d": 0.005}, "conduction": {"O 2s": 0.311, "O 2p": 0.053, "Al 3s": 0.129, "Ga 4s": 0.496, "Ga 4p": 0.01}}, "gap_eV": {"r²SCAN": 3.748, "HSE06": 4.885, "dielectric-dependent hybrid": 6.044, "that hybrid with spin–orbit coupling": 6.045}, "structure_before_relaxing_A": {"symbols": ["O", "O", "O", "O", "O", "O", "O", "O", "O", "O", "O", "O", "Al", "Al", "Al", "Ga", "Ga", "Ga", "Ga", "Ga"], "cell": [[5.714, 0.0, 0.0], [-2.896094, 11.677226, 0.0], [0.0, 0.0, 2.998977]], "positions": [[0.150684, 1.926742, 0.0], [2.715958, 2.02016, 0.0], [0.032035, 5.791904, 0.0], [2.78587, 5.885322, 0.0], [0.101948, 9.657066, 0.0], [2.667221, 9.750483, 0.0], [4.233918, 0.046709, 1.499488], [1.549995, 3.818453, 1.499488], [4.115268, 3.911871, 1.499488], [-1.297363, 7.765355, 1.499488], [1.267911, 7.858773, 1.499488], [-1.416012, 11.630517, 1.499488], [2.935132, 3.970257, 0.0], [-0.117226, 7.706969, 0.0], [1.330821, 1.868356, 1.499488], [1.487085, 9.80887, 1.499488], [4.281982, 1.05095, 0.0], [-1.464076, 10.626275, 0.0], [-0.016029, 4.787663, 1.499488], [2.833934, 6.889563, 1.499488]]}, "structure_after_relaxing_A": {"symbols": ["O", "O", "O", "O", "O", "O", "O", "O", "O", "O", "O", "O", "Al", "Al", "Al", "Ga", "Ga", "Ga", "Ga", "Ga"], "cell": [[5.714, 0.0, 0.0], [-2.896094, 11.677226, 0.0], [0.0, 0.0, 2.980705]], "positions": [[0.205005, 1.951329, 0.0], [2.696097, 2.063401, 0.0], [0.014551, 5.828575, 0.0], [2.787297, 5.806799, 0.0], [0.078972, 9.606777, 0.0], [2.691846, 9.730443, 0.0], [4.241071, 0.052978, 1.490353], [1.565431, 3.800425, 1.490353], [4.069532, 3.901304, 1.490353], [-1.265554, 7.725155, 1.490353], [1.230886, 7.820729, 1.490353], [-1.414117, 11.720688, 1.490353], [2.908238, 3.9691, 0.0], [-0.115206, 7.678996, 0.0], [1.359752, 1.896518, 1.490353], [1.475144, 9.807301, 1.490353], [4.298675, 1.114489, 0.0], [-1.451098, 10.657827, 0.0], [-0.032273, 4.767763, 1.490353], [2.834809, 6.871658, 1.490353]]}}], "superlattice": {"thicknesses_A": {"β-Al₀.₇₅Ga₁.₂₅O₃": 10.4, "β-Ga₂O₃": 10.8}, "atoms_held": [2, 5, 9, 12, 16, 19, 22, 25, 29, 32, 36, 39, 44, 47, 50, 53, 58, 61, 64, 67, 71, 74, 78, 81, 85, 88, 93, 96, 100, 103, 107, 110, 113, 116, 121, 124, 127, 130, 135, 138], "structure_before_relaxing_A": {"symbols": ["O", "O", "O", "O", "O", "O", "O", "O", "O", "O", "O", "O", "O", "O", "O", "O", "O", "O", "O", "O", "O", "O", "O", "O", "O", "O", "O", "O", "O", "O", "O", "O", "O", "O", "O", "O", "O", "O", "O", "O", "O", "O", "Al", "Al", "Al", "Al", "Al", "Al", "Al", "Al", "Al", "Al", "Ga", "Ga", "Ga", "Ga", "Ga", "Ga", "Ga", "Ga", "Ga", "Ga", "Ga", "Ga", "Ga", "Ga", "Ga", "Ga", "Ga", "Ga", "O", "O", "O", "O", "O", "O", "O", "O", "O", "O", "O", "O", "O", "O", "O", "O", "O", "O", "O", "O", "O", "O", "O", "O", "O", "O", "O", "O", "O", "O", "O", "O", "O", "O", "O", "O", "O", "O", "O", "O", "O", "O", "Ga", "Ga", "Ga", "Ga", "Ga", "Ga", "Ga", "Ga", "Ga", "Ga", "Ga", "Ga", "Ga", "Ga", "Ga", "Ga", "Ga", "Ga", "Ga", "Ga", "Ga", "Ga", "Ga", "Ga", "Ga", "Ga", "Ga", "Ga"], "cell": [[5.714, 0.0, 0.0], [-2.896094, 11.677226, 0.0], [0.0, 0.0, 21.189658]], "positions": [[0.205005, 1.951329, -0.0], [0.205005, 1.951329, 2.980705], [0.205005, 1.951329, 5.96141], [0.205005, 1.951329, 8.942115], [2.696097, 2.063401, 2.980705], [2.696097, 2.063401, 5.96141], [2.696097, 2.063401, 8.942115], [0.014551, 5.828575, -0.0], [0.014551, 5.828575, 2.980705], [0.014551, 5.828575, 5.96141], [0.014551, 5.828575, 8.942115], [2.787297, 5.806799, 2.980705], [2.787297, 5.806799, 5.96141], [2.787297, 5.806799, 8.942115], [0.078972, 9.606777, -0.0], [0.078972, 9.606777, 2.980705], [0.078972, 9.606777, 5.96141], [0.078972, 9.606777, 8.942115], [2.691846, 9.730443, 2.980705], [2.691846, 9.730443, 5.96141], [2.691846, 9.730443, 8.942115], [4.241071, 0.052978, 1.490353], [4.241071, 0.052978, 4.471058], [4.241071, 0.052978, 7.451763], [1.565431, 3.800425, 1.490353], [1.565431, 3.800425, 4.471058], [1.565431, 3.800425, 7.451763], [1.565431, 3.800425, 10.432468], [4.069532, 3.901304, 1.490353], [4.069532, 3.901304, 4.471058], [4.069532, 3.901304, 7.451763], [-1.265554, 7.725155, 1.490353], [-1.265554, 7.725155, 4.471058], [-1.265554, 7.725155, 7.451763], [-1.265554, 7.725155, 10.432468], [1.230886, 7.820729, 1.490353], [1.230886, 7.820729, 4.471058], [1.230886, 7.820729, 7.451763], [1.481977, 0.043462, 1.490353], [1.481977, 0.043462, 4.471058], [1.481977, 0.043462, 7.451763], [1.481977, 0.043462, 10.432468], [2.908238, 3.9691, -0.0], [2.908238, 3.9691, 2.980705], [2.908238, 3.9691, 5.96141], [2.908238, 3.9691, 8.942115], [-0.115206, 7.678996, 2.980705], [-0.115206, 7.678996, 5.96141], [-0.115206, 7.678996, 8.942115], [1.359752, 1.896518, 1.490353], [1.359752, 1.896518, 4.471058], [1.359752, 1.896518, 7.451763], [1.475144, 9.807301, 1.490353], [1.475144, 9.807301, 4.471058], [1.475144, 9.807301, 7.451763], [1.475144, 9.807301, 10.432468], [4.298675, 1.114489, -0.0], [4.298675, 1.114489, 2.980705], [4.298675, 1.114489, 5.96141], [4.298675, 1.114489, 8.942115], [-1.451098, 10.657827, 2.980705], [-1.451098, 10.657827, 5.96141], [-1.451098, 10.657827, 8.942115], [-0.032273, 4.767763, 1.490353], [-0.032273, 4.767763, 4.471058], [-0.032273, 4.767763, 7.451763], [2.834809, 6.871658, 1.490353], [2.834809, 6.871658, 4.471058], [2.834809, 6.871658, 7.451763], [2.834809, 6.871658, 10.432468], [0.141374, 1.946877, 11.969209], [0.141374, 1.946877, 15.042692], [0.141374, 1.946877, 18.116175], [2.70448, 2.01182, 11.969209], [2.70448, 2.01182, 15.042692], [2.70448, 2.01182, 18.116175], [2.70448, 2.01182, 0.0], [0.015856, 5.795228, 11.969209], [0.015856, 5.795228, 15.042692], [0.015856, 5.795228, 18.116175], [2.802049, 5.881997, 11.969209], [2.802049, 5.881997, 15.042692], [2.802049, 5.881997, 18.116175], [2.802049, 5.881997, 0.0], [0.113426, 9.665405, 11.969209], [0.113426, 9.665405, 15.042692], [0.113426, 9.665405, 18.116175], [2.676532, 9.730349, 11.969209], [2.676532, 9.730349, 15.042692], [2.676532, 9.730349, 18.116175], [2.676532, 9.730349, 0.0], [4.250096, 0.043385, 10.432467], [4.250096, 0.043385, 13.50595], [4.250096, 0.043385, 16.579433], [4.250096, 0.043385, 19.652916], [1.561473, 3.826792, 13.50595], [1.561473, 3.826792, 16.579433], [1.561473, 3.826792, 19.652916], [4.124579, 3.891736, 10.432467], [4.124579, 3.891736, 13.50595], [4.124579, 3.891736, 16.579433], [4.124579, 3.891736, 19.652916], [-1.306673, 7.78549, 13.50595], [-1.306673, 7.78549, 16.579433], [-1.306673, 7.78549, 19.652916], [1.256432, 7.850433, 10.432467], [1.256432, 7.850433, 13.50595], [1.256432, 7.850433, 16.579433], [1.256432, 7.850433, 19.652916], [-1.432191, 11.633841, 13.50595], [-1.432191, 11.633841, 16.579433], [-1.432191, 11.633841, 19.652916], [2.944127, 3.973445, 11.969209], [2.944127, 3.973445, 15.042692], [2.944127, 3.973445, 18.116175], [-0.126221, 7.703781, 11.969209], [-0.126221, 7.703781, 15.042692], [-0.126221, 7.703781, 18.116175], [-0.126221, 7.703781, 0.0], [1.321826, 1.865168, 10.432467], [1.321826, 1.865168, 13.50595], [1.321826, 1.865168, 16.579433], [1.321826, 1.865168, 19.652916], [1.49608, 9.812058, 13.50595], [1.49608, 9.812058, 16.579433], [1.49608, 9.812058, 19.652916], [4.277087, 1.045911, 11.969209], [4.277087, 1.045911, 15.042692], [4.277087, 1.045911, 18.116175], [-1.459182, 10.631315, 11.969209], [-1.459182, 10.631315, 15.042692], [-1.459182, 10.631315, 18.116175], [-1.459182, 10.631315, 0.0], [-0.011134, 4.792702, 10.432467], [-0.011134, 4.792702, 13.50595], [-0.011134, 4.792702, 16.579433], [-0.011134, 4.792702, 19.652916], [2.82904, 6.884524, 13.50595], [2.82904, 6.884524, 16.579433], [2.82904, 6.884524, 19.652916]]}, "structure_after_relaxing_A": {"symbols": ["O", "O", "O", "O", "O", "O", "O", "O", "O", "O", "O", "O", "O", "O", "O", "O", "O", "O", "O", "O", "O", "O", "O", "O", "O", "O", "O", "O", "O", "O", "O", "O", "O", "O", "O", "O", "O", "O", "O", "O", "O", "O", "Al", "Al", "Al", "Al", "Al", "Al", "Al", "Al", "Al", "Al", "Ga", "Ga", "Ga", "Ga", "Ga", "Ga", "Ga", "Ga", "Ga", "Ga", "Ga", "Ga", "Ga", "Ga", "Ga", "Ga", "Ga", "Ga", "O", "O", "O", "O", "O", "O", "O", "O", "O", "O", "O", "O", "O", "O", "O", "O", "O", "O", "O", "O", "O", "O", "O", "O", "O", "O", "O", "O", "O", "O", "O", "O", "O", "O", "O", "O", "O", "O", "O", "O", "O", "O", "Ga", "Ga", "Ga", "Ga", "Ga", "Ga", "Ga", "Ga", "Ga", "Ga", "Ga", "Ga", "Ga", "Ga", "Ga", "Ga", "Ga", "Ga", "Ga", "Ga", "Ga", "Ga", "Ga", "Ga", "Ga", "Ga", "Ga", "Ga"], "cell": [[5.714, 0.0, 0.0], [-2.896094, 11.677226, 0.0], [0.0, 0.0, 21.189658]], "positions": [[0.175598, 1.947182, 0.037084], [0.20634, 1.947686, 2.981587], [0.205005, 1.951329, 5.96141], [0.172729, 1.948815, 8.886998], [2.697823, 2.059798, 2.981359], [2.696097, 2.063401, 5.96141], [2.706901, 2.063344, 8.895527], [0.015891, 5.789643, -0.026561], [0.012067, 5.825857, 2.974552], [0.014551, 5.828575, 5.96141], [0.017755, 5.842043, 8.946383], [2.77985, 5.800273, 2.983413], [2.787297, 5.806799, 5.96141], [2.791368, 5.810968, 8.948599], [0.102341, 9.660619, -0.024715], [0.081707, 9.611972, 2.982632], [0.078972, 9.606777, 5.96141], [0.086338, 9.608764, 8.944484], [2.691502, 9.744805, 2.979709], [2.691846, 9.730443, 5.96141], [2.681751, 9.730613, 8.951242], [4.240683, 0.04765, 1.481213], [4.241071, 0.052978, 4.471058], [4.234643, 0.04275, 7.446619], [1.565199, 3.800977, 1.488009], [1.565431, 3.800425, 4.471058], [1.56561, 3.805975, 7.445216], [1.570773, 3.836708, 10.402014], [4.059428, 3.915424, 1.49128], [4.069532, 3.901304, 4.471058], [4.070106, 3.915726, 7.442029], [-1.298425, 7.744104, 1.540816], [-1.265554, 7.725155, 4.471058], [-1.265737, 7.730162, 7.447664], [-1.28576, 7.753135, 10.394741], [1.244744, 7.83148, 1.531349], [1.230886, 7.820729, 4.471058], [1.232199, 7.819347, 7.446254], [1.479749, 0.036997, 1.474733], [1.481977, 0.043462, 4.471058], [1.479934, 0.03365, 7.459994], [1.471475, -0.028711, 10.468681], [2.907157, 3.969465, -0.000931], [2.907434, 3.966436, 2.985051], [2.908238, 3.9691, 5.96141], [2.909411, 3.970698, 8.923775], [-0.110214, 7.681762, 2.995465], [-0.115206, 7.678996, 5.96141], [-0.106428, 7.688935, 8.928306], [1.36434, 1.891251, 1.496112], [1.359752, 1.896518, 4.471058], [1.363695, 1.891462, 7.437298], [1.485274, 9.810055, 1.481503], [1.475144, 9.807301, 4.471058], [1.475342, 9.805732, 7.451732], [1.482786, 9.807327, 10.458133], [4.282914, 1.091714, -0.022125], [4.301109, 1.107482, 2.974322], [4.298675, 1.114489, 5.96141], [4.282872, 1.091478, 8.944347], [-1.446639, 10.659761, 2.975958], [-1.451098, 10.657827, 5.96141], [-1.453254, 10.634748, 8.944258], [-0.03463, 4.756613, 1.487156], [-0.032273, 4.767763, 4.471058], [-0.029942, 4.772931, 7.455795], [2.824265, 6.855552, 1.489231], [2.834809, 6.871658, 4.471058], [2.837638, 6.87097, 7.452451], [2.830915, 6.878672, 10.436772], [0.136413, 1.968655, 11.974693], [0.141374, 1.946877, 15.042692], [0.1385, 1.969046, 18.121008], [2.704412, 2.02361, 11.973139], [2.70448, 2.01182, 15.042692], [2.703893, 2.019535, 18.118803], [2.706711, 2.062781, 0.028914], [0.010285, 5.782917, 11.977638], [0.015856, 5.795228, 15.042692], [0.005941, 5.779954, 18.121532], [2.804317, 5.88314, 11.9776], [2.802049, 5.881997, 15.042692], [2.79613, 5.870544, 18.107412], [2.793766, 5.819764, -0.027763], [0.108041, 9.654632, 11.97394], [0.113426, 9.665405, 15.042692], [0.112799, 9.663271, 18.114894], [2.676551, 9.715901, 11.981125], [2.676532, 9.730349, 15.042692], [2.676363, 9.735663, 18.11077], [2.687499, 9.729342, -0.03001], [4.24923, 0.051135, 10.455758], [4.248986, 0.039257, 13.510303], [4.250096, 0.043385, 16.579433], [4.254043, 0.059311, 19.647943], [1.56572, 3.829235, 13.508312], [1.561473, 3.826792, 16.579433], [1.571014, 3.831119, 19.700047], [4.100439, 3.893205, 10.388308], [4.125075, 3.887041, 13.504768], [4.124579, 3.891736, 16.579433], [4.088278, 3.888746, 19.710466], [-1.307545, 7.786617, 13.503196], [-1.306673, 7.78549, 16.579433], [-1.321144, 7.772437, 19.645849], [1.242723, 7.833179, 10.404456], [1.251842, 7.846062, 13.505255], [1.256432, 7.850433, 16.579433], [1.254612, 7.84556, 19.645603], [-1.433516, 11.639642, 13.511961], [-1.432191, 11.633841, 16.579433], [-1.424861, 11.65313, 19.633136], [2.953357, 3.979331, 11.958692], [2.944127, 3.973445, 15.042692], [2.950384, 3.970029, 18.128344], [-0.136665, 7.689727, 11.957378], [-0.126221, 7.703781, 15.042692], [-0.128621, 7.694412, 18.12067], [-0.140508, 7.691433, -0.008253], [1.322448, 1.877878, 10.440721], [1.324056, 1.873227, 13.507303], [1.321826, 1.865168, 16.579433], [1.321688, 1.878719, 19.662391], [1.492056, 9.804572, 13.511736], [1.49608, 9.812058, 16.579433], [1.493433, 9.814929, 19.640448], [4.276935, 1.055285, 11.985638], [4.277087, 1.045911, 15.042692], [4.279462, 1.053486, 18.11011], [-1.463542, 10.62647, 11.986187], [-1.459182, 10.631315, 15.042692], [-1.457322, 10.63049, 18.112161], [-1.459281, 10.656219, -0.02158], [-0.023499, 4.78604, 10.439097], [-0.009988, 4.786231, 13.512806], [-0.011134, 4.792702, 16.579433], [-0.02927, 4.765107, 19.651536], [2.827453, 6.886224, 13.510084], [2.82904, 6.884524, 16.579433], [2.817559, 6.860075, 19.651077]]}}, "run_times": ["r²SCAN relaxation of a strained layer in the DFT code, 2 runs (20 atoms): 25 to 27 s each on 16 vCPUs (AMD EPYC).", "r²SCAN bands and permittivity of a strained layer in the DFT code, 2 runs (20 atoms): 311 to 363 s each on 16 vCPUs (AMD EPYC).", "r²SCAN, HSE06, dielectric-dependent hybrid and spin–orbit levels of a strained layer in the DFT code, 2 runs (20 atoms): 111 to 132 s each on 16 vCPUs (AMD EPYC).", "r²SCAN relaxation of the superlattice (140 atoms): 506 s on 16 vCPUs (AMD EPYC)."]}